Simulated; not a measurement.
{"formula": "CsZn5Cl11", "space_group": "C2/m", "property": "band gap", "method": {"name": "HSE06, without phonons or spin–orbit coupling, but for the values that name the coupling", "program": "dft"}, "notes": ["Coordinates of k are in the reciprocal axes of the conventional cell."], "caution": "The crystal's structure or ground state is in some doubt; see the notes after the results.", "structure": {"cell": {"a": 9.888, "b": 13.13, "c": 7.382, "beta": 118.8}, "sites": [["Cs", "2a", 0, 0, 0], ["Zn", "2b", 0, 0.5, 0], ["Zn", "8j", 0.2328, 0.1418, 0.6203], ["Cl", "2c", 0, 0, 0.5], ["Cl", "4i", 0.3742, 0, 0.5945], ["Cl", "8j", 0.0768, 0.22, 0.3229], ["Cl", "8j", 0.1907, 0.3738, 0.04]], "relaxed_in": "r²SCAN+rVV10", "starting_structure": "a guess, made by putting other elements into another crystal's structure, and relaxing or resizing it with learned potentials"}, "values": {"band_gap_eV": 5.3, "gap_type": "indirect", "valence_top_at": "zone-boundary point k = (1, 0, −0.5)", "conduction_bottom_at": "Γ", "least_direct_gap_eV": 5.4, "least_direct_gap_at": "Γ", "band_gap_with_spin_orbit_eV": 5.3}, "ground_state": {"method": "r²SCAN+rVV10", "program": "dft", "energy_above_hull_meV_per_atom": 63, "band_gap_eV": 4.4, "magnetic_order": "none"}, "notes_on_the_results": {"notes": ["Spin–orbit coupling doesn't change the gap in r²SCAN on this structure, and so is taken not to change HSE06's.", "The remaining notes are on the crystal's structure and ground state.", "The crystal's strongest bonds, judged by their lengths, formed layers before its relaxation, and now form a three-dimensional network."], "on_the_method": {"known_error": "In our tests on ten ionic halides to which it gave 4 to 6 eV, HSE06 was 1.1 to 2.6 eV narrower than the measured band gap."}}, "run_times": {"this_property": ["HSE06 single point with band energies (17 atoms, 18 k-points, bands at 4 k-points): 12 s on 16 vCPUs (AMD EPYC).", "r²SCAN single point (17 atoms, 3×3×3 k-mesh): 6 s on 4 vCPUs (AMD EPYC).", "r²SCAN single point (17 atoms, 100 k-points): 5 s on 16 vCPUs (AMD EPYC).", "r²SCAN single point with band energies (17 atoms, 3×3×3 k-mesh, bands at 78 k-points): 7 s on 16 vCPUs (AMD EPYC).", "r²SCAN single point with band energies (17 atoms, 3×3×3 k-mesh, bands at 20 k-points): 11 s on 4 vCPUs (AMD EPYC).", "r²SCAN+SOC single point with band energies (17 atoms, 3×3×3 k-mesh, with a search for the band edges over many further k-points): 11 s on 16 vCPUs (AMD EPYC).", "Together these used 10 vCPU-minutes.", "Of these, the runs added for a study of the band edges with spin–orbit coupling (methods run: r²SCAN, r²SCAN+SOC) used 7.3 vCPU-minutes.", "A calculation may also rest on runs that weren't added for it."]}}